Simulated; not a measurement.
{"formula": "Cs2YCuBr6", "space_group": "Fm-3m", "property": "band gap", "method": {"name": "HSE06, without phonons or spin–orbit coupling, but for the values that name the coupling", "program": "dft"}, "notes": ["The remaining notes are on the crystal's structure and ground state.", "r²SCAN binds monovalent Cu in halides too weakly against divalent Cu and the metal, by 0.3 to 0.5 eV for each Cu atom in our tests against measurement. So it makes the real CuCl, CuBr and CuI unstable, and halides with less Cu too stable."], "structure": {"cell": {"a": 10.871}, "sites": [["Cs", "8c", 0.25, 0.25, 0.25], ["Y", "4a", 0, 0, 0], ["Cu", "4b", 0.5, 0.5, 0.5], ["Br", "24e", 0.2556, 0, 0]], "relaxed_in": "r²SCAN+rVV10", "starting_structure": "a calculated one from the Materials Project"}, "values": {"band_gap_eV": 4.14, "gap_type": "indirect", "valence_top_at": "L", "conduction_bottom_at": "X", "least_direct_gap_eV": 4.34, "least_direct_gap_at": "L", "band_gap_with_spin_orbit_eV": 4.12}, "ground_state": {"method": "r²SCAN+rVV10", "program": "dft", "energy_above_hull_meV_per_atom": 29, "band_gap_eV": 2.67, "magnetic_order": "none"}, "notes_on_the_results": {"notes": ["The gap with spin–orbit coupling is HSE06's, less the 0.02 eV that the coupling takes from the gap in r²SCAN on this structure."], "on_the_method": {"known_error": "In our tests on ten ionic halides to which it gave 4 to 6 eV, HSE06 was 1.1 to 2.6 eV narrower than the measured band gap."}}, "run_times": {"this_property": ["HSE06 single point with band energies (10 atoms, 3×3×3 k-mesh, bands at 4 k-points): 15 s on 16 vCPUs (Intel Xeon).", "r²SCAN single point, 2 runs (10 atoms): 6 s (3×3×3 k-mesh) and 7 s (5×5×5 k-mesh) on 4 vCPUs (Intel Xeon).", "r²SCAN single point with band energies, 4 runs (10 atoms, 3×3×3 k-mesh): from 9 s (bands at 6 k-points) to 12 s (bands at 22 k-points) on 4 vCPUs (Intel Xeon), summing to 39 s.", "r²SCAN+SOC single point with band energies (10 atoms, 3×3×3 k-mesh, with a search for the band edges over many further k-points): 11 s on 16 vCPUs (Intel Xeon).", "Together these used 10 vCPU-minutes.", "Of these, the runs added for a study of the band edges with spin–orbit coupling (methods run: r²SCAN, r²SCAN+SOC) used 6.4 vCPU-minutes.", "A calculation may also rest on runs that weren't added for it."]}}